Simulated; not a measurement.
{"series": "surface segregation, as the crystal changes (dopant: Sb; face: (001)-2×1; cover: Cl)", "what_changes": "the crystal", "about": "These values are gathered from the members' own records, and the series may have further members that aren't given here. A pair of members is compared in the methods that have both. The methods disagree on it if two put it in opposite orders, each by more than any stated margin, and it's otherwise too close to tell if one is within that margin. Signs are counted likewise. A percentage is null where the mean size is within the margin. Agreement between methods doesn't show that they're right.", "quantities": [{"quantity": "the segregation energy from a deep layer to the lowest site in the outermost layer of the atoms that it replaces, with any cover left in place, in eV", "methods_and_checks": ["Plane-wave PAW DFT on slabs in the DFT code, with no zero-point terms. The structures were relaxed with r²SCAN+rVV10, and any other method is a single point on those. This sort of step missed our check against measurements. Against 6 measured segregation enthalpies on Si(001) and Ge(001), r²SCAN+rVV10 was off by 0.29 eV on average (53% of their mean size), and too low in 4. On the same structures the error was 0.30 eV (53%) in HSE06-D3(BJ), 0.26 eV (47%) in rev-vdW-DF2, 0.28 eV (51%) in RPBE. Of 9 differences over 0.3 eV between those cases, r²SCAN+rVV10 had the right sign in 8, and was off by 0.39 eV (72%) on average. The references are all one laboratory's, from growth that may not have reached equilibrium, and no compound was checked. RPBE has no dispersion term, so can put a state that dispersion binds, as it does a large adsorbed molecule, far too high. The methods' agreement is therefore also counted without it. "], "members": [{"member": "Ge, in a cell of four dimers", "note": "The program warned of one of its states in HSE06-D3(BJ) and rev-vdW-DF2.", "r²SCAN+rVV10": -0.3, "HSE06-D3(BJ)": -0.26, "rev-vdW-DF2": -0.06, "RPBE": 0.16}, {"member": "Si", "note": "The program warned of one of its states in HSE06-D3(BJ).", "r²SCAN+rVV10": 0.28, "HSE06-D3(BJ)": 0.35, "rev-vdW-DF2": 0.21, "RPBE": 0.16}], "agreement": {"margin": 0.03, "all methods but RPBE": {"on_each_member's_sign": {"agree": 2, "disagree": 0}, "on_each_pair's_order": {"agree": 1, "disagree": 0}}, "all methods": {"on_each_member's_sign": {"agree": 1, "disagree": 1}, "on_each_pair's_order": {"agree": 0, "disagree": 0, "too_close_to_tell": 1}}, "HSE06-D3(BJ) against r²SCAN+rVV10": {"on_each_member's_sign": {"agree": 2, "disagree": 0}, "on_each_pair's_order": {"agree": 1, "disagree": 0}, "mean_difference": 0.055, "mean_absolute_difference_as_percent_of_the_mean_size": 19.0, "mean_absolute_difference_in_changes_between_members_as_percent_of_their_mean_size": 5.2}, "rev-vdW-DF2 against r²SCAN+rVV10": {"on_each_member's_sign": {"agree": 2, "disagree": 0}, "on_each_pair's_order": {"agree": 1, "disagree": 0}, "mean_difference": 0.085, "mean_absolute_difference_as_percent_of_the_mean_size": 53.4, "mean_absolute_difference_in_changes_between_members_as_percent_of_their_mean_size": 53.4}, "RPBE against r²SCAN+rVV10": {"on_each_member's_sign": {"agree": 1, "disagree": 1}, "on_each_pair's_order": {"agree": 0, "disagree": 0, "too_close_to_tell": 1}, "mean_difference": 0.17, "mean_absolute_difference_as_percent_of_the_mean_size": 100.0, "mean_absolute_difference_in_changes_between_members_as_percent_of_their_mean_size": 100.0}}}, {"quantity": "the segregation energy from a deep layer to the lowest site in the second outermost layer of the atoms that it replaces, with any cover left in place, in eV", "methods_and_checks": ["Plane-wave PAW DFT on slabs in the DFT code, with no zero-point terms. The structures were relaxed with r²SCAN+rVV10, and any other method is a single point on those. This sort of step missed our check against measurements. Against 6 measured segregation enthalpies on Si(001) and Ge(001), r²SCAN+rVV10 was off by 0.29 eV on average (53% of their mean size), and too low in 4. On the same structures the error was 0.30 eV (53%) in HSE06-D3(BJ), 0.26 eV (47%) in rev-vdW-DF2, 0.28 eV (51%) in RPBE. Of 9 differences over 0.3 eV between those cases, r²SCAN+rVV10 had the right sign in 8, and was off by 0.39 eV (72%) on average. The references are all one laboratory's, from growth that may not have reached equilibrium, and no compound was checked. RPBE has no dispersion term, so can put a state that dispersion binds, as it does a large adsorbed molecule, far too high. The methods' agreement is therefore also counted without it. "], "members": [{"member": "Ge, in a cell of four dimers", "note": "The program warned of one of its states in HSE06-D3(BJ).", "r²SCAN+rVV10": -0.2, "HSE06-D3(BJ)": -0.16, "rev-vdW-DF2": -0.2, "RPBE": -0.19}, {"member": "Si", "note": "The program warned of one of its states in HSE06-D3(BJ).", "r²SCAN+rVV10": -0.08, "HSE06-D3(BJ)": -0.04, "rev-vdW-DF2": -0.07, "RPBE": -0.03}], "agreement": {"margin": 0.03, "all methods but RPBE": {"on_each_member's_sign": {"agree": 2, "disagree": 0}, "on_each_pair's_order": {"agree": 1, "disagree": 0}}, "all methods": {"on_each_member's_sign": {"agree": 1, "disagree": 0, "too_close_to_tell": 1}, "on_each_pair's_order": {"agree": 1, "disagree": 0}}, "HSE06-D3(BJ) against r²SCAN+rVV10": {"on_each_member's_sign": {"agree": 2, "disagree": 0}, "on_each_pair's_order": {"agree": 1, "disagree": 0}, "mean_difference": 0.04, "mean_absolute_difference_as_percent_of_the_mean_size": 28.6, "mean_absolute_difference_in_changes_between_members_as_percent_of_their_mean_size": 0.0}, "rev-vdW-DF2 against r²SCAN+rVV10": {"on_each_member's_sign": {"agree": 2, "disagree": 0}, "on_each_pair's_order": {"agree": 1, "disagree": 0}, "mean_difference": 0.005, "mean_absolute_difference_as_percent_of_the_mean_size": 3.6, "mean_absolute_difference_in_changes_between_members_as_percent_of_their_mean_size": 8.3}, "RPBE against r²SCAN+rVV10": {"on_each_member's_sign": {"agree": 1, "disagree": 0, "too_close_to_tell": 1}, "on_each_pair's_order": {"agree": 1, "disagree": 0}, "mean_difference": 0.03, "mean_absolute_difference_as_percent_of_the_mean_size": 21.4, "mean_absolute_difference_in_changes_between_members_as_percent_of_their_mean_size": 33.3}}}, {"quantity": "the segregation energy from a deep layer to a bare top site, whose covering atom goes to the gas as half a molecule, in eV", "methods_and_checks": ["Plane-wave PAW DFT on slabs in the DFT code, with no zero-point terms. The structures were relaxed with r²SCAN+rVV10, and any other method is a single point on those. This sort of step missed our check against measurements. Against 6 measured segregation enthalpies on Si(001) and Ge(001), r²SCAN+rVV10 was off by 0.29 eV on average (53% of their mean size), and too low in 4. On the same structures the error was 0.30 eV (53%) in HSE06-D3(BJ), 0.26 eV (47%) in rev-vdW-DF2, 0.28 eV (51%) in RPBE. Of 9 differences over 0.3 eV between those cases, r²SCAN+rVV10 had the right sign in 8, and was off by 0.39 eV (72%) on average. The references are all one laboratory's, from growth that may not have reached equilibrium, and no compound was checked. RPBE has no dispersion term, so can put a state that dispersion binds, as it does a large adsorbed molecule, far too high. The methods' agreement is therefore also counted without it. "], "members": [{"member": "Ge, in a cell of four dimers", "note": "The program warned of one of its states in HSE06-D3(BJ).", "r²SCAN+rVV10": 0.09, "HSE06-D3(BJ)": 0.04, "rev-vdW-DF2": 0.22, "RPBE": -0.06}, {"member": "Si", "note": "The program warned of one of its states in HSE06-D3(BJ).", "r²SCAN+rVV10": 0.46, "HSE06-D3(BJ)": 0.45, "rev-vdW-DF2": 0.33, "RPBE": 0.06}], "agreement": {"margin": 0.03, "all methods but RPBE": {"on_each_member's_sign": {"agree": 2, "disagree": 0}, "on_each_pair's_order": {"agree": 1, "disagree": 0}}, "all methods": {"on_each_member's_sign": {"agree": 1, "disagree": 1}, "on_each_pair's_order": {"agree": 1, "disagree": 0}}, "HSE06-D3(BJ) against r²SCAN+rVV10": {"on_each_member's_sign": {"agree": 2, "disagree": 0}, "on_each_pair's_order": {"agree": 1, "disagree": 0}, "mean_difference": -0.03, "mean_absolute_difference_as_percent_of_the_mean_size": 10.9, "mean_absolute_difference_in_changes_between_members_as_percent_of_their_mean_size": 10.8}, "rev-vdW-DF2 against r²SCAN+rVV10": {"on_each_member's_sign": {"agree": 2, "disagree": 0}, "on_each_pair's_order": {"agree": 1, "disagree": 0}, "mean_difference": 0.0, "mean_absolute_difference_as_percent_of_the_mean_size": 47.3, "mean_absolute_difference_in_changes_between_members_as_percent_of_their_mean_size": 70.3}, "RPBE against r²SCAN+rVV10": {"on_each_member's_sign": {"agree": 1, "disagree": 1}, "on_each_pair's_order": {"agree": 1, "disagree": 0}, "mean_difference": -0.275, "mean_absolute_difference_as_percent_of_the_mean_size": 100.0, "mean_absolute_difference_in_changes_between_members_as_percent_of_their_mean_size": 67.6}}}]}